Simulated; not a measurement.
{"step": "Ru(Me-amd)2(CO)2* + H* → Ru(Me-amd)(CO)2* + HMe-amd*", "covered_by": "H*, 8 in the cell, or 5.0 a nm²", "abbreviations": {"HMe-amd": "N,N'-dimethylacetamidine, C4H10N2", "Me-amd": "N,N'-dimethylacetamidinate, C4H9N2"}, "face": "Ru(0001)", "about": "Part of a network of reactions for the thermal atomic layer deposition of Ru on itself. The slab was cut from the crystal at rev-vdW-DF2's lattice (a = 2.711, c = 4.276 Å), and is 6.4 Å thick, with its lowest 50% of atoms held. In rev-vdW-DF2's tests of this slab with Cl, CO and an adatom, a finer k-mesh than the energies' moved an energy of adsorption by up to 0.01 eV (0.5%), a wider cell (where the site was the same) by 0.01 eV (0.6%), and more held layers by 0.07 eV (3.3%), where the percentages are of those energies' mean size.", "method": "Plane-wave PAW DFT in our DFT code. rev-vdW-DF2 made the structures and vibrations, from starts that learned potentials proposed, and r²SCAN+rVV10, optB88-vdW and RPBE are single points on those structures. optB88-vdW is close kin to rev-vdW-DF2, so their agreement shows little. RPBE has no dispersion, so it binds large fragments too weakly, to the slab and to each other. A star marks what is adsorbed. Energies are electronic, with no zero-point energy unless they say so. PET-MAD ran with D3 dispersion. The slab is Ru100, with its lowest 50 atoms held, in a cell of 1.59 nm² by 25 Å, with a dipole correction. Its k-mesh is 2×2 shifted for structures and 3×3 shifted for energies, which are extrapolated from a Gaussian smearing of 0.2 eV. Each energy had a search for lower electronic states. rev-vdW-DF2's also tested for a magnet, and the other methods have spin only where it found one. In a bond or a structure the slab's atoms are marked (s) and the layer's (l), and z is from the slab's highest atom under the layer alone. Atoms count as bonded within 1.22 times the sum of their covalent radii plus 0.1 Å, and hollows of different stacking aren't told apart. Wavenumbers are with the slab held still, so by the reduced mass the stretch of a bond to one of its atoms is too low, by up to about half where that atom is much the lighter. The layer is held still too, so the stretch of a heavy atom's bond to one of its light atoms can be several times too low. The layer's copies are spectators, and whatever the equation names is added to them. Every structure has that same count, which stay whole on the slab but are arranged anew, and its energy is taken against the layer alone, as its own search arranged it, which needn't be the lowest way. What is added can squeeze the spectators into the rest of a small cell, which can cost more than on a wide face at this coverage. Only a metal atom that is added, bare or in a complex, may bond to spectators, and not if one of its ligands is their like. Any other bond to one counts as another species, and so as another step. Whether such a layer would form, or last at a process's temperature, isn't tested here. Each reactant and product is at its lowest found, in a cell of its own with the whole layer. But Ru(Me-amd)2(CO)2* was sought by landing the free molecule, so a lower form may lie behind a barrier. A path may pass through such a form, and the values still count from the given one.", "the_layer_alone_in_rev-vdW-DF2": {"copies_by_their_bonds": {"H to 3 Ru": 8}}, "search": "The learned potential PET-MAD began 64 scans, tried tops in 192 further arrangements of the spectators, and refined the lowest. A further search put DFT's top on the clean face among the spectators. Another search began from a low pose of Ru(Me-amd)2(CO)2* that DFT had relaxed. DFT tried only the lowest few paths, and a lower one may exist. Moves between sites, of the spectators too, are taken to be faster than the step.", "known_errors": ["Against 15 barriers of small molecules on Ru, Rh, Ir and NiAl, derived from measurements (three are those of functionals that match molecular beams, one of them RPBE), the mean absolute error was 0.41 eV (46% of the mean size) in rev-vdW-DF2, 0.50 (55%) in r²SCAN+rVV10, 0.35 (39%) in optB88-vdW and 0.16 (18%) in RPBE. On average rev-vdW-DF2 put the 7 from the gas 0.56 eV (77%) too low, the 5 splittings on the surface 0.29 eV (31%) too low and the 3 recombinations 0.28 eV (22%) too high. In rev-vdW-DF2, 29 differences between them of over 0.2 eV (0.87 on average) were 58% off, and 86% had the right sign. So rev-vdW-DF2 missed our pass mark (0.2 eV and 25%, with differences under 50% off and 85% right in sign). RPBE met it. Trends between faces are barely tested. No measured case had a halogen, a precursor or a large ligand, or was on Mo or a silicide.", "In all 26 whole reactions that were checked against tabulated enthalpies (of metal halides, carbonyls and RuO₄), all four methods put the way from the gaseous precursor to the film too far uphill, by a mean 1.6 to 1.9 eV a molecule (47% to 57% of the mean size). Their spread doesn't show this error, and how it's shared among the steps is unknown.", "That check is of clean faces. Among spectators only two values were checked, water's binding among O on Ru and CO's barrier to burning among O on Rh (with 0.44 of a layer, against the measured 0.5), and the mean absolute error was 0.18 eV (20% of the mean size) in rev-vdW-DF2, 0.33 (37%) in r²SCAN+rVV10, 0.18 (21%) in optB88-vdW and 0.27 (30%) in RPBE. These are too few for a pass.", "A lower arrangement may exist. A fragment that is no step's reactant has seldom had such a start.", "Of 161 random states and tops on covered faces, a search twice as long from another seed found one lower by over 0.1 eV for 29 (18%), by 1.12 eV at most, and only a higher one for 25. It found one for 1 of the 2 that had none.", "In 14 random cases with no spin in the narrower cells, VASP's r²SCAN+rVV10 gave the saddles' heights over their two ends within 0.008 eV of this program's on average (1.0% of their mean size), and 0.04 eV at worst."], "outcome": "The top is a saddle that was converged on DFT's forces, with a negative curvature along its mode. DFT relaxations from its two sides gave the structures before and after it. Those could stop at 0.05 eV/Å, so either may be a shelf and no true minimum.", "top_above_the_reactants_eV": {"covered": {"rev-vdW-DF2": 1.6, "r²SCAN+rVV10": 1.81, "optB88-vdW": 1.55, "RPBE": 1.2, "range": "0.61 eV, 40% of their mean size (0.26 eV without RPBE)"}}, "rates": {"about": "By transition-state theory, at kT/h over the highest in free energy of the top and the two sides, with no tunnelling, diffusion or count of equivalent paths. Where two fragments meet, a constant is per site, and is to be multiplied by both coverages. The adsorbate's atoms vibrate harmonically on a rigid slab, with imaginary modes and those under 50 cm⁻¹ raised to that, which understates the entropy of what is loosely bound. They leave out the layer's own vibrations and the entropy of its arrangements. The products apart have no energy here, so no rise to them is counted.", "°C": [200, 300, 400], "forward": {"rev-vdW-DF2_zero_point_change_to_the_top_eV": -0.08, "rev-vdW-DF2_prefactor_over_the_top_at_300_°C_per_s": "5.5e+14", "log10_rate_constant_per_s": {"rev-vdW-DF2": [-1.6, 1.4, 3.5], "r²SCAN+rVV10": [-3.8, -0.4, 2.0], "optB88-vdW": [-1.0, 1.9, 3.9], "RPBE": [2.7, 4.9, 6.5], "range": [6.5, 5.3, 4.5], "range_without_RPBE": [2.8, 2.3, 1.9]}}}, "in_rev-vdW-DF2": {"apart": {"Ru(Me-amd)2(CO)2*": "Ru to 2 Ru; N to 1 Ru (×3); H to 1 Ru; N to 2 Ru; C to 1 Ru", "H*": "H to 3 Ru"}, "along_the_path": {"before": {"eV_against_the_top_on_the_structures_mesh": -1.23, "parting_Ru1–N12_Å": 2.17, "forming_N12–H36_Å": 2.32, "bonded": "Ru to 2 Ru; N to 1 Ru (×3); H to 1 Ru; N to 2 Ru; C to 1 Ru; H to 3 Ru"}, "top": {"eV_against_the_top_on_the_structures_mesh": 0.0, "parting_Ru1–N12_Å": 3.53, "forming_N12–H36_Å": 1.35, "bonded": "Ru to 3 Ru; N to 1 Ru (×4); C to 1 Ru; H to 1 Ru"}, "after": {"eV_against_the_top_on_the_structures_mesh": -0.2, "parting_Ru1–N12_Å": 3.66, "forming_N12–H36_Å": 1.06, "bonded": "Ru to 3 Ru; N to 1 Ru (×4); C to 1 Ru"}}, "at_the_top": {"bonds_to_the_slab_Å": {"Ru1–Ru(s)": [2.61, 2.72, 2.74], "N6–Ru(s)": [2.12], "N12–Ru(s)": [2.23], "N21–Ru(s)": [2.14], "N27–Ru(s)": [2.15], "C34–Ru(s)": [2.06], "H36–Ru(s)": [1.94]}, "own_bonds_Å": {"C2–N6": 1.47, "N6–C7": 1.32, "C7–C8": 1.51, "C7–N12": 1.37, "N12–C13": 1.47, "Ru1–N21": 2.39, "C17–N21": 1.47, "Ru1–C22": 2.23, "N21–C22": 1.37, "C22–C23": 1.5, "Ru1–N27": 2.12, "C22–N27": 1.38, "N27–C28": 1.47, "Ru1–C32": 1.86, "C32–O33": 1.17, "Ru1–C34": 1.99, "C34–O35": 1.2, "N12–H36": 1.35}, "bader_charge_e": -0.73, "bader_charges_e": {"Ru1": 0.6, "C2": 0.31, "N6": -1.09, "C7": 0.99, "C8": 0.02, "N12": -1.04, "C13": 0.31, "C17": 0.32, "N21": -1.02, "C22": 0.77, "C23": 0.03, "N27": -1.01, "C28": 0.3, "C32": 0.81, "O33": -1.14, "C34": 0.68, "O35": -1.12}, "work_function_eV": {"the_layer_alone": 5.3, "with_it": 4.04}, "wavenumbers_cm-1": "1081i 36 55 62 70 80 82 84 90 92 102 120 134 139 158 178 187 190 195 206 220 222 237 239 254 263 266 311 344 356 359 368 394 404 411 421 431 454 489 497 509 509 520 553 588 593 760 778 815 927 942 994 996 1008 1010 1022 1066 1069 1079 1088 1090 1096 1106 1118 1122 1130 1308 1325 1331 1350 1359 1370 1385 1389 1395 1396 1402 1413 1414 1415 1419 1424 1428 1437 1442 1445 1446 1490 1689 1873 2838 2887 2906 2911 2929 2943 2944 2953 2954 2967 2978 2985 2999 3014 3023 3037 3080 3082", "to_the_nearest_spectators_Å": ["H31–H(l) 2.34", "N21–H(l) 2.52", "H3–H(l) 2.64"], "structure_Å": "Ru1 0.00 0.00 2.18; C2 -3.59 3.31 2.89; H3 -4.37 2.78 2.32; H4 -3.49 2.81 3.87; H5 -3.93 4.34 3.05; N6 -2.33 3.26 2.14; C7 -1.23 3.56 2.81; C8 -1.32 4.06 4.23; H9 -1.66 3.28 4.92; H10 -0.36 4.43 4.59; H11 -2.05 4.89 4.27; N12 -0.02 3.53 2.18; C13 1.21 3.67 2.98; H14 2.07 3.36 2.36; H15 1.19 3.02 3.86; H16 1.38 4.72 3.29; C17 -3.19 -0.59 2.87; H18 -3.65 0.21 2.26; H19 -2.84 -0.13 3.81; H20 -3.98 -1.34 3.08; N21 -2.08 -1.18 2.11; C22 -1.11 -1.82 2.85; C23 -1.37 -2.37 4.23; H24 -1.37 -3.47 4.16; H25 -0.59 -2.08 4.95; H26 -2.34 -2.06 4.62; N27 0.06 -2.12 2.18; C28 1.09 -2.84 2.95; H29 1.28 -2.36 3.92; H30 2.02 -2.83 2.37; H31 0.79 -3.89 3.10; C32 -0.16 0.78 3.87; O33 -0.23 1.18 4.97; C34 1.95 0.41 2.09; O35 2.90 0.46 2.81; H36 0.05 4.51 1.25; Ru(s) 0.20 -1.74 0.08; Ru(s) -1.16 0.69 -0.05; Ru(s) 1.58 0.69 0.07; Ru(s) -2.51 3.03 0.04; Ru(s) 0.18 3.03 0.01; Ru(s) -2.48 -1.62 0.06; H(l) 0.23 -4.83 1.03; H(l) -3.91 -2.47 0.96; H(l) -6.61 2.21 1.04"}}, "notes": ["Some of the clean face's values are from a cell of another width."], "doubts": ["Some of these results are doubtful; see the notes after them."], "notes_on_the_results": {"doubts": ["On the clean face, past the top the new bond has formed, but the products are still joined. DFT didn't follow the rest of the way, so the barrier may be too low."]}, "run_times": ["a search for a fragment's layers with the learned potential PET-MAD (138 atoms): 2,236 s on 16 vCPUs (AMD EPYC).", "anneals by molecular dynamics, and relaxations with a learned potential, and not DFT (108 atoms): 97 s on one shared H100.", "relaxations with a learned potential, and not DFT (108 atoms): 1 s on one shared H100.", "rev-vdW-DF2 relaxation of a slab in our DFT code, 5 runs (108 atoms): 61 to 158 s each on 16 vCPUs (AMD EPYC, Intel Xeon).", "rev-vdW-DF2 single point on a slab in our DFT code, with a search for lower electronic states, 4 runs (108 to 144 atoms): 51 to 1,302 s each on 16 vCPUs (AMD EPYC, Intel Xeon).", "a search for a fragment's poses with the learned potential PET-MAD (135 atoms): 962 s on 16 vCPUs (AMD EPYC).", "a search for a step's saddles with the learned potential PET-MAD, 6 runs (136 to 144 atoms): 552 to 7,900 s each on 16 vCPUs (AMD EPYC).", "a search for a fragment's poses among spectators with the learned potential PET-MAD (143 atoms): 1,632 s on 16 vCPUs (AMD EPYC).", "rev-vdW-DF2 search for a saddle and its ends in our DFT code, with the learned potential PET-MAD choosing the steps, 5 runs (144 atoms): 1,528 to 5,228 s each on 16 vCPUs (AMD EPYC, Intel Xeon).", "r²SCAN+rVV10 single point on a slab in our DFT code, with a search for lower electronic states, 2 runs (108 to 144 atoms): 296 to 526 s each on 16 vCPUs (AMD EPYC, Intel Xeon).", "optB88-vdW single point on a slab in our DFT code, with a search for lower electronic states, 2 runs (108 to 144 atoms): 98 to 324 s each on 16 vCPUs (AMD EPYC, Intel Xeon).", "RPBE single point on a slab in our DFT code, with a search for lower electronic states, 2 runs (108 to 144 atoms): 99 to 354 s each on 16 vCPUs (AMD EPYC, Intel Xeon).", "rev-vdW-DF2 force constants of an adsorbate by finite differences in our DFT code, 6 runs (144 atoms): 1,816 to 4,776 s each on 16 vCPUs (Intel Xeon)."]}